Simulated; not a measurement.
{"formula": "VCr3As4", "space_group": "P2/m", "property": "orbital make-up of the electronic states", "method": {"name": "r²SCAN, with Löwdin's projections of the states", "program": "our DFT code", "known_error": "In our tests on 61 crystals, our DFT code and VASP agreed within 0.05 eV on a centre and 1 point on a share nine times in ten, but another choice of orbitals often changes a share by 10 to 60% of itself, and typically moves a centre by 0.1 eV, or by 0.3 for an early metal's d and 0.7 for a metal's p."}, "notes": ["Our DFT code projects the states on free atoms' orbitals, made orthogonal by Löwdin's method, and our own script averages over energy, so counts and shares are approximate.", "A shell's centre is the mean energy of the middle 80% of its filled states, over all its element's atoms, and its marks are the means around their 10% and 90% points. Its count includes its share of the bonds, so a formally empty shell has one too.", "Energies are from the Fermi level, and states are counted down to −17 eV. A shell may have gaps between its marks, so its centre is a mean and needn't be a level. Weight in a distant band can pull a mark far out, and the centre too.", "Densities of states are of both spins, and are converged to about 5%, except beside narrow peaks and in dips. Those at the Fermi level are averaged over about 0.1 eV, so beside a steep edge they take in its tail.", "The rest of the states lies in shells that aren't named, such as most elements' outer s, or in no orbital, as between the atoms. Most metals' empty p shells aren't projected on, so their neighbours' counts and shares take in part of that weight.", "The remaining notes are on the crystal's structure and ground state.", "r²SCAN puts the magnetic metals Cr, Fe and Co too low in energy beside many of their compounds, so one that has been made can seem unstable, most of all where that element is among its competing phases.", "r²SCAN can give a metal moments that are too large, or that the real one lacks, and can choose the wrong order.", "r²SCAN's large moments on Cr made several metals' volumes over 5% too large in our tests."], "structure": {"cell": {"a": 5.512, "b": 3.714, "c": 6.545, "beta": 90.02}, "sites": [["V", "1a", 0, 0, 0], ["Cr", "1d", 0.5, 0, 0], ["Cr", "1f", 0, 0.5, 0.5], ["Cr", "1h", 0.5, 0.5, 0.5], ["As", "2m", 0.2522, 0, 0.6671], ["As", "2n", 0.2566, 0.5, 0.1703]], "relaxed_in": "r²SCAN", "starting_structure": "a calculated one from the Materials Project"}, "values": {"filled_shells": {"V 3d": {"electrons_per_atom": 3.8, "centre_eV": -1.85, "lower_mark_eV": -4.7, "upper_mark_eV": -0.5}, "Cr 3d": {"electrons_per_atom": 4.9, "centre_eV": -2.54, "lower_mark_eV": -5.1, "upper_mark_eV": -1.1}, "As 4s": {"electrons_per_atom": 1.6, "centre_eV": -11.43, "lower_mark_eV": -12.5, "upper_mark_eV": -9.1}, "As 4p": {"electrons_per_atom": 3.8, "centre_eV": -3.5, "lower_mark_eV": -5.5, "upper_mark_eV": -1.5}}, "states_at_the_fermi_level_per_eV_per_atom": 0.37, "mean_states_per_eV_per_atom_in_ranges_from_the_fermi_level": {"−1.5 to 0 eV": 0.52, "−0.3 to 0 eV": 0.25, "0 to 0.3 eV": 0.31, "0 to 1.5 eV": 0.64}, "shares_at_the_fermi_level_percent": {"V 3d": 53, "Cr 3d": 24, "As 4p": 19, "As 4s": 1, "the rest": 3}, "states_at_the_fermi_level_per_eV_per_atom_of_its_element": {"V 3d": 1.59, "Cr 3d": 0.24, "As 4s": 0.01, "As 4p": 0.15}}, "ground_state": {"method": "r²SCAN", "program": "our DFT code", "energy_above_hull_meV_per_atom": 13, "magnetic_order": "ferrimagnetic"}, "notes_on_the_results": {"notes": ["Within 1.5 eV of the Fermi level the density of states, per eV and atom and averaged over about 0.1 eV, is highest (1.11) at the lower end of that range. Within 1.5 eV of the Fermi level it is lowest (0.19) at +0.25 eV.", "The remaining notes are on the crystal's structure and ground state.", "The crystal's relaxation began in space group Pm with 8 atoms in the primitive cell, and ended within 0.03 Å of the higher symmetry of space group P2/m."]}, "run_times": {"this_property": ["Our DFT code, r²SCAN single point with density of states (8 atoms, 420 k-points, 2,160-point k-mesh for the density of states, spin-polarised): 72 s on 16 vCPUs (AMD EPYC)."]}}